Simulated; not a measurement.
{"material": "amorphous Ti₄₈Ni₃₇Zr₁₅", "family": "amorphous metals", "design": {"base": "Ti", "second": "Zr", "second_percent": 15, "third": "Ni", "third_percent": 37, "fourth": null, "fourth_percent": 0}, "nominal_atomic_percent": {"Ni": 37.0, "Ti": 48.0, "Zr": 15.0}, "method": "The learned potential PET-MAD-S 1.6 cooled 6 melts of about 100 atoms (starting temperature 1600 to 2000 K) at 13 to 16 K/ps, with its pressure corrected to DFT's, to 45% of their starting temperature, and then to 300 K in a few ps. r²SCAN then relaxed each glass's atoms and volume at 0 K. So fast a quench leaves more disorder than a real glass has, and the composition may really crystallise or unmix. VASP then calculated the cells in r²SCAN at one k-point, without spin. A cell counts as relaxed if no force is over 0.15 eV/Å. For the moduli, our DFT code relaxed the atoms of each cell further, to a tolerance of 0.01 eV/Å, in r²SCAN at one k-point, at VASP's volume and with spin treated as in VASP. In the cells that gave moduli, atoms moved by up to 0.30 Å, so some of the moduli are of a slightly different structure from the other values'. Our DFT code then relaxed the atoms again under each of six strains, at ±1%. A cell gives no moduli if an atom then moves by over 0.15 Å. The cells that stay elastic may be stiffer than the others. One k-point is coarse for a metal, so a finer mesh could move the moduli either way. The moduli are Voigt's averages, an upper bound. Neighbours are counted within the mean of their solid-angle shells, and their means are over the atoms. The mean bond length averages each kind of bond's median. In the list of neighbours alone, the pairs of Zr with any metal are instead counted up to the first minimum in each pair's radial distribution function, pooled over our metallic glasses: 3.74 Å for Ni–Zr, 4.06 Å for Ti–Zr and 4.18 Å for Zr–Zr. Those minima are broad, and cutoffs that were 0.1 Å shorter would lower the count around Zr by 3%. The longest of those pairs needn't touch. The solid-angle shells leave out a large atom's furthest neighbours, so the mean coordination number is under this list's average of 12.9, and the mean bond length is shorter than it would be over this list's pairs. Counts up to those minima weren't in the check against measurements. The formation energy is from the elements' crystals and molecules, whose runs had their own cutoff and k-meshes, with no correction.", "check_against_measurements": {"summary": "Against measurements on amorphous metals, this method's mean error, and its root-mean-square error in a change, were: density 3% high and 9% (31 cases); Young's modulus 9% low and 17% (58 cases, and 2 with no value). Over amorphous materials of all sorts, they were 1% high and 2% for 50 bond lengths, and 1% high and 13% for 53 coordination numbers. No formation energy or thermal conductivity was compared. Magnetisations were compared almost only for alloys rich in Fe, Co and Ni. The spins start parallel, so a dilute alloy can keep a moment here and really be no ferromagnet, as Co₄₅Y₅₅ did, with 0.12 T. Moduli for which DFT relaxed the atoms under strain, as here, weren't compared with measurements. In those that were, a learned potential proposed how the atoms shift, which relaxes them less fully, and so gives stiffer values. So this record's method is probably further below measured moduli, on average, than that comparison shows.", "properties": {"density": {"bar": "missed, with an error in a change of 9%, against a bar of 5.5% and 80% for predicting no change", "least_change_taken_as_resolved": "10%"}, "Young's modulus": {"bar": "unchecked", "least_change_taken_as_resolved": "22%"}}}, "density_g_per_cm3": {"mean": 6.3, "standard_error": 0.003, "cells": 6}, "youngs_modulus_gpa": {"mean": 87.344, "standard_error": 1.896, "cells": 4}, "mean_coordination": {"mean": 12.407, "standard_error": 0.043, "cells": 6}, "mean_bond_length_angstrom": {"mean": 2.807, "standard_error": 0.003, "cells": 6}, "formation_energy_ev_per_atom": {"mean": -0.208, "standard_error": 0.004, "cells": 6}, "reuss_lower_bound_on_youngs_modulus_gpa": 82.66, "neighbours": {"Ni": {"Ni": {"number": 2.649, "median_distance_angstrom": 2.609}, "Ti": {"number": 5.968, "median_distance_angstrom": 2.611}, "Zr": {"number": 2.365, "median_distance_angstrom": 2.793}}, "Ti": {"Ni": {"number": 4.601, "median_distance_angstrom": 2.611}, "Ti": {"number": 6.347, "median_distance_angstrom": 2.929}, "Zr": {"number": 2.451, "median_distance_angstrom": 3.14}}, "Zr": {"Ni": {"number": 5.833, "median_distance_angstrom": 2.793}, "Ti": {"number": 7.844, "median_distance_angstrom": 3.14}, "Zr": {"number": 2.6, "median_distance_angstrom": 3.33}}}, "notes_on_the_results": {"remarks": ["Cell 4 gave no elastic constants. They came out unstable.", "Cell 6 gave no elastic constants. An atom moved by over 0.15 Å under a strain of 1%, which doesn't count as elastic."]}, "run_times": ["tight r²SCAN relaxation in our DFT code, 6 runs (100 atoms): 38 to 96 s each on 16 vCPUs (AMD EPYC).", "r²SCAN relaxations in our DFT code at a strain of each sign, 32 runs (100 atoms): 73 to 294 s each on 16 vCPUs (AMD EPYC, Intel Xeon)."]}